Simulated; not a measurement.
{"formula": "Ti5Co3", "space_group": "P4/mmm", "property": "magnetocrystalline anisotropy and orbital moments", "method": {"name": "r²SCAN with spin–orbit coupling, in the projected form, by second variation, summed by tetrahedra", "program": "dft", "known_error": "On 20 ferromagnetic metals in our tests, given their measured structures and orders, it had the measured easy direction for 16 and the anisotropy constant within a factor of two for 10, but another order can reverse its sign. r²SCAN has no unique form for spins that can tilt. On 60 random magnets with small cells, in the DFT code but with smearing, older PAW data and coarser k-meshes, the spin–orbit part in its multicollinear form, which we trust less, differed from the projected form's by a median of 21%, and had the other sign for 6. In the projected form, second variation came within 10% of self-consistent runs for 56 of the 58 of those that had both."}, "notes": ["The anisotropy is for 0 K, and includes the dipolar energy. We haven't tested the orbital moments against measurements.", "An element's sites are numbered as they come in the structure.", "The remaining notes are on the crystal's structure and ground state.", "r²SCAN puts the magnetic metals Cr, Fe and Co too low in energy beside many of their compounds, so one that has been made can seem unstable, most of all where that element is among its competing phases.", "r²SCAN can give a metal moments that are too large, or that the real one lacks, and can choose the wrong order."], "structure": {"cell": {"a": 2.993, "c": 12.674}, "sites": [["Ti", "1a", 0, 0, 0], ["Ti", "2g", 0, 0, 0.2369], ["Ti", "2h", 0.5, 0.5, 0.3823], ["Co", "1b", 0, 0, 0.5], ["Co", "2h", 0.5, 0.5, 0.1166]], "relaxed_in": "r²SCAN", "starting_structure": "a calculated one from the Open Quantum Materials Database"}, "values": {"anisotropy_constant_MJ_per_m3": -0.099, "anisotropy_energy_meV_per_magnetic_atom": -0.023, "easy_plane_at_right_angles_to": "c", "direction_is_clear_of_the_k_point_error": true, "spin_magnetisation_T": 0.2, "orbital_moments_μB": {"spins along c": {"Ti1": -0.014, "Ti2": -0.007, "Ti3": -0.008, "Co1": 0.041, "Co2": 0.042}, "spins along a": {"Ti1": -0.013, "Ti2": -0.008, "Ti3": -0.008, "Co1": 0.042, "Co2": 0.044}}}, "ground_state": {"method": "r²SCAN", "program": "dft", "energy_above_hull_meV_per_atom": 10, "magnetic_order": "ferromagnetic"}, "notes_on_the_results": {"notes": ["Spin–orbit coupling is added to the collinear state by second variation. In r²SCAN the spin moments within atomic spheres are Ti1 −0.41, Ti2 −0.14, Ti3 −0.21, Co1 1.28, Co2 1.38 μB. The magnetic atoms are taken to be those of Co1 and Co2.", "The spins lie in the plane at right angles to c. Along c they cost 0.0235 meV per magnetic atom more, so K = −0.099 MJ/m³, to within about 0.003 from the k-points and how they are summed.", "In meV per magnetic atom, the energy along a less that along c is made of −0.0182 from spin–orbit coupling in second variation with smearing, −0.0004 from removing the smearing and −0.0049 from the dipolar fields between the atoms (without a sample's shape). Half the change in each element's spin–orbit energy is Ti −0.0026, Co −0.0156. That splits what two elements cause together equally between them, and would add up to the first part if second order were exact.", "Orbital moments are means over a site's atoms, projected on orthogonalised (Löwdin) atomic orbitals, in second variation, and positive where parallel to the atom's spin.", "The anisotropy field 2|K|/M would be 1.25 T, but no field, magnetic hardness or energy product is given as a value where μ₀M is under 0.2 T.", "The dipolar part is summed over the spin density of the run without spin–orbit coupling. It leaves out each atom's field on itself, taking an atom to be all the points that lie nearest to it. With touching spheres as the atoms, it would be −0.0043 meV per magnetic atom, in place of −0.0049.", "In its projected form, r²SCAN sees the spin density only along the direction that is being tested, so a tilt of the spins away from that direction has no exchange field.", "The finest k-mesh has 4,056 points. The directions' energies are summed on it by tetrahedra, which have no smearing but converge more slowly with the k-mesh. The density, the spin and orbital moments and the elements' shares have a Gaussian smearing of 0.1 eV. The PAW data and the cutoff, of 561 eV, are the defaults of the DFT code."]}, "run_times": {"this_property": ["r²SCAN single point (8 atoms, 507 k-points, spin-polarised): 24 s on 4 vCPUs (Intel Xeon).", "NumPy and SciPy, dipolar sum over the spin density: 4 s on 4 vCPUs (Intel Xeon).", "r²SCAN single point with force-theorem magnetic anisotropy, continued from the converged state (8 atoms, 507 k-points, 4,056-point k-mesh for the non-self-consistent bands, spin-polarised): 4.3 min on 4 vCPUs (Intel Xeon).", "Together these used 19 vCPU-minutes."]}}